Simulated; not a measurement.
{"formula": "Zr2SeS3", "space_group": "Pmn2_1", "property": "Seebeck coefficient against doping and temperature", "of": {"carriers": "electrons"}, "method": {"name": "Boltzmann equation at a constant relaxation time, on HSE06's bands with spin–orbit coupling, as our own script fitted them to its levels and r²SCAN's", "program": "The DFT code and BoltzTraP2 26.3.1", "known_error": "In our only tests with gaps over 1 eV in r²SCAN, on three oxides and TiCoSb, whose gaps reach 2.2 eV, it fell short of all 14 measured coefficients, typically by a third. Our checks add no k-points between the lines that a note describes, so a value can occasionally be off by several times what they show, above all where many bands cross near an edge, as in a supercell."}, "notes": ["Each mass is that of one parabolic band with as many electrons and the same conductivity or Seebeck coefficient.", "While one sign of carrier conducts, the coefficient depends on how the relaxation time changes with energy, and not on its length. The second set of values has scattering in proportion to the density of states, which in doped crystals missed measurements by more, nearly always falling short, and sometimes had the wrong sign.", "Doping only moves the Fermi level in the static crystal's bands, which is crude at 10²¹ per cm³. Phonon drag and polarons are left out, and whether the crystal can be so doped or so heated isn't calculated."], "caution": "Some of these results are doubtful; see the notes after them.", "structure": {"cell": {"a": 3.703, "b": 6.414, "c": 12.077}, "sites": [["Zr", "2a", 0, 0.0809, 0], ["Zr", "2a", 0, 0.4149, 0.4979], ["Se", "2a", 0, 0.7504, 0.3647], ["S", "2a", 0, 0.0827, 0.6166], ["S", "2a", 0, 0.4153, 0.1155], ["S", "2a", 0, 0.7496, 0.8797]], "relaxed_in": "r²SCAN+rVV10", "starting_structure": "a calculated one from the Open Quantum Materials Database"}, "values": {"net_doping_per_cm3": [1e+18, 1e+19, 1e+20, 1e+21], "seebeck_coefficient_microvolt_per_K": {"300 K": [-611, -414, -227, -92], "600 K": [-720, -522, -327, -148], "900 K": [-768, -572, -374, -184]}, "seebeck_coefficient_with_scattering_by_density_of_states_microvolt_per_K": {"300 K": [-554, -356, -165, -64], "600 K": [-658, -460, -268, -117], "900 K": [-718, -524, -329, -155]}, "seebeck_coefficient_by_axis_microvolt_per_K": {"a": {"300 K": [-643, -446, -260, -98], "600 K": [-741, -543, -346, -154], "900 K": [-780, -583, -384, -188]}, "b": {"300 K": [-593, -396, -206, -85], "600 K": [-702, -504, -310, -142], "900 K": [-759, -562, -365, -180]}, "c": {"300 K": [null, null, null, null], "600 K": [null, null, null, null], "900 K": [null, null, null, null]}}, "conductivity_over_relaxation_time_1e18_per_ohm_m_s": {"300 K": [0.033, 0.33, 3.2, 32], "600 K": [0.032, 0.32, 3.2, 31], "900 K": [0.031, 0.31, 3.1, 31]}, "conductivity_over_relaxation_time_by_axis_1e18_per_ohm_m_s": {"a": {"300 K": [0.035, 0.35, 3.7, 48], "600 K": [0.043, 0.43, 4.4, 48], "900 K": [0.046, 0.46, 4.6, 47]}, "b": {"300 K": [0.063, 0.63, 6.0, 46], "600 K": [0.052, 0.52, 5.1, 46], "900 K": [0.048, 0.48, 4.7, 45]}, "c": {"300 K": [null, null, null, null], "600 K": [null, null, null, null], "900 K": [null, null, null, null]}}, "undoped_seebeck_coefficient_microvolt_per_K": {"900 K": 6}, "undoped_seebeck_coefficient_with_scattering_by_density_of_states_microvolt_per_K": {"900 K": 480}, "undoped_seebeck_coefficient_by_axis_microvolt_per_K": {"a": {"900 K": -89}, "b": {"900 K": -316}, "c": {"900 K": 957}}, "undoped_conductivity_over_relaxation_time_1e18_per_ohm_m_s": {"900 K": 0.0017}, "undoped_conductivity_over_relaxation_time_by_axis_1e18_per_ohm_m_s": {"a": {"900 K": 0.0023}, "b": {"900 K": 0.002}, "c": {"900 K": 0.00091}}, "undoped_carriers_of_each_sign_per_cm3": {"900 K": 2.6e+16}, "fermi_level_above_the_conduction_band_bottom_eV": {"300 K": [-0.12, -0.06, 0.01, 0.13], "600 K": [-0.3, -0.18, -0.05, 0.11], "900 K": [-0.5, -0.32, -0.14, 0.08]}, "conductivity_mass_in_electron_masses": {"300 K": [0.85, 0.85, 0.87, 0.89], "600 K": [0.88, 0.88, 0.89, 0.9], "900 K": [0.9, 0.9, 0.9, 0.91]}, "seebeck_mass_in_electron_masses": {"300 K": [2.5, 2.5, 2.6, 3.3], "600 K": [2.9, 2.9, 2.9, 3.0], "900 K": [2.8, 2.8, 2.8, 2.8]}, "highest_power_factor_over_relaxation_time_1e10_W_per_m_K2_s": {"300 K": 27, "600 K": 69, "900 K": 100}, "doping_at_that_power_factor_per_cm3": {"300 K": 8e+20, "600 K": 1e+21, "900 K": 1e+21}, "seebeck_coefficient_at_that_power_factor_microvolt_per_K": {"300 K": -102, "600 K": -148, "900 K": -184}, "gap_of_these_bands_eV": 1.45}, "ground_state": {"method": "r²SCAN+rVV10", "program": "dft", "energy_above_hull_meV_per_atom": 6, "magnetic_order": "none"}, "notes_on_the_results": {"notes": ["The bands are r²SCAN's, corrected by a fit to HSE06's own levels at 38 k-points. Near the edges the fit misses a point that is left out of it by about 3 meV, on average.", "The bands have a gap of 1.45 eV, against a gap of 1.04 eV in r²SCAN with spin–orbit coupling.", "The sums count the calculated bands' states within 1.2 eV of the band edges, with BoltzTraP2's limit on the Fermi function's argument (fd._FD_XMAX) set to 60. For the second set, our script finds the mean squared velocity at each energy in bins of 0.005 meV, on up to eight randomly shifted k-meshes.", "BoltzTraP2 interpolated the bands from 543 k-points that symmetry leaves distinct, and misses further points near the edges by about 1 meV. The crystal's lattice planes lie up to 12.1 Å apart, so each k-point near a band edge was put on a line of 12 across the zone, at right angles to those planes. As a check, the sums were repeated with lines of half as many, and with a Fourier series that is smoother from one line to the next, each time with other random shifts. That changes the given tables of Seebeck coefficients and conductivities by 2% or less, with a coefficient's size taken as at least 86 μV/K and at most 500. The values along an axis are null wherever it conducts under 2% as well as the best, since the fit's errors of a few meV can exceed the bands' own dispersion along it.", "The undoped values hang on the gap, and the coefficient above all on the assumption that electrons and holes have the same relaxation time. At 900 K they hold only for a perfect crystal, since a real one's defects can outnumber so few carriers. At 300 and 600 K so few carriers cross the gap that they aren't given.", "The values without an axis are for grains of all orientations side by side. It can conduct under 5% as well along c as it does at best, so the coefficient there is of little use, and a few carriers of the other sign can set it.", "The highest power factor is sought among the dopings of 10¹⁷ to 10²¹ per cm³ that give the coefficient the carriers' own sign, and leave the Fermi level within 0.5 eV of the gap. At 600 and 900 K it is still rising at one of those limits.", "The remaining notes are on the crystal's structure and ground state.", "At its size, the gap in r²SCAN+rVV10 is typically 20 to 40% too narrow, by our tests, and can be under half the real one."]}, "run_times": {"this_property": ["r²SCAN single point, 2 runs (12 atoms): 10 s (30 k-points) and 23 s (150 k-points) on 4 vCPUs (AMD EPYC).", "r²SCAN single point with band energies (12 atoms, 30 k-points, bands at 66 k-points): 11 s on 16 vCPUs (AMD EPYC).", "r²SCAN single point with band energies (12 atoms, 30 k-points, bands at 14 k-points): 15 s on 4 vCPUs (AMD EPYC).", "r²SCAN+SOC single point with band energies, 7 runs (12 atoms, 30 k-points): from 13 s (bands at 8 k-points) to 74 s (bands at 72 k-points) on 16 vCPUs, summing to 4.4 min.", "Gaussian-process model of a hybrid's correction to the bands, 3 runs: 2 s each on 4 vCPUs (AMD EPYC), summing to 6 s.", "HSE06+SOC single point with band energies, 2 runs (12 atoms, 18 k-points, light settings): 65 s (bands at 12 k-points) and 1.8 min (bands at 18 k-points) on 16 vCPUs (AMD EPYC).", "r²SCAN+SOC single point with band energies, 2 runs (12 atoms, 30 k-points, bands at 111 k-points): 2.8 to 3.1 min each on 16 vCPUs (Intel Xeon).", "BoltzTraP2, band interpolation and Boltzmann transport, 3 runs (12 atoms, 24 bands): from 17 s (543 irreducible k-points) to 21 s (438 irreducible k-points) on 4 vCPUs (AMD EPYC), summing to 57 s.", "Together these used 3.7 vCPU-hours."]}}